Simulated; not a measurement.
{"formula": "SrCr2O4", "space_group": "Pmmn", "property": "magnetic ground state among collinear orders", "method": {"name": "r²SCAN+U (U = 1 eV on Cr)", "program": "dft", "known_error": "On oxides and halides with a U in our tests, it told rightly whether a magnet has a net moment or is an antiferromagnet in 158 of 184, missed measured ordered moments by 0.3 μB on average, and gave an order to 10 of 11 that really have none. Its competing phases and elements may have used one too. Put on one zero, their energies agreed within 0.13 meV per atom in nine of ten, but about one magnetic run in fifty ended in another state."}, "notes": ["The moments are spins alone, and a site's is that within a sphere whose radius is about 0.4 of its atom's shortest bond.", "A label such as Cr1 counts that element's sites, in the structure's order.", "In our tests on oxides, the gap in r²SCAN with a U missed measured ones by 0.5 eV on average, and was about as often too wide as too narrow."], "caution": "Some of these results are doubtful; see the notes after them.", "structure": {"origin_choice": 2, "cell": {"a": 5.88, "b": 11.648, "c": 5.133}, "sites": [["Sr", "2a", 0.25, 0.25, 0.1387], ["Sr", "2b", 0.25, 0.75, 0.4557], ["Cr", "4c", 0, 0, 0], ["Cr", "4e", 0.25, 0.0068, 0.5036], ["O", "4e", 0.25, 0.0915, 0.8346], ["O", "4e", 0.25, 0.5849, 0.1731], ["O", "8g", 0.003, 0.594, 0.6662]], "relaxed_in": "r²SCAN+U (U = 1 eV on Cr)", "starting_structure": "a measured one from the Crystallography Open Database"}, "values": {"magnetic_order": "antiferromagnetic", "kind_of_order_is_decided_in_this_method": true, "net_moment_μB_per_formula_unit": 0.0, "site_moments_μB": {"Cr1": [2.41, -2.41], "Cr2": [2.4, -2.4]}, "list_of_orders": [{"order": "spins opposed in all of the Cr1–Cr2 pairs at 2.96 Å, all of the Cr2–Cr2 pairs at 5.63 Å and all of the Cr1–Cr1 pairs at 5.80 Å", "energy_meV_per_magnetic_atom": -25}, {"order": "spins opposed in all of the Cr1–Cr2 pairs at 2.96 Å, none of the Cr2–Cr2 pairs at 5.63 Å and none of the Cr1–Cr1 pairs at 5.80 Å", "energy_meV_per_magnetic_atom": -24}, {"order": "spins opposed in half of the Cr1–Cr2 pairs at 2.96 Å, all of the Cr2–Cr2 pairs at 5.63 Å and all of the Cr1–Cr1 pairs at 5.80 Å", "energy_meV_per_magnetic_atom": -22}, {"order": "the ground state's order (spins opposed in half of the Cr1–Cr2 pairs at 2.96 Å, all of the Cr2–Cr2 pairs at 5.63 Å and none of the Cr1–Cr1 pairs at 5.80 Å)", "energy_meV_per_magnetic_atom": -22}, {"order": "parallel spins", "energy_meV_per_magnetic_atom": 0}]}, "ground_state": {"method": "r²SCAN+U", "program": "dft", "energy_above_hull_meV_per_atom": 0}, "notes_on_the_results": {"notes": ["By their coarse meshes of k-points, the list's energies can be several meV off.", "Spins are opposed in all of the Cr1–Cr1 pairs at 2.94 Å and in half of the Cr1–Cr2 pairs at 2.94 Å.", "No state is clearly lower than this one, of those found from 43 collinear starts. The list's distances and energies, per Cr, are from rougher runs with fewer k-points, on the structure relaxed from parallel spins. With the two compared states relaxed and with the full k-points, this state lies 29 meV per Cr below parallel spins. The list leaves out further states, from −22 up.", "In its magnetic order, a distortion shifts atoms by up to 0.04 Å, which is averaged out in the structure that is given."]}}